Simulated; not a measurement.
{"formula": "Ac3GeSe2", "space_group": "Immm", "property": "orbital make-up of the electronic states", "method": {"name": "r²SCAN+rVV10, with Löwdin's projections of the states", "program": "our DFT code", "known_error": "In our tests on 61 crystals, our DFT code and VASP agreed within 0.05 eV on a centre and 1 point on a share nine times in ten, but another choice of orbitals often changes a share by 10 to 60% of itself, and typically moves a centre by 0.1 eV, or by 0.3 for an early metal's d and 0.7 for a metal's p."}, "notes": ["Our DFT code projects the states on free atoms' orbitals, made orthogonal by Löwdin's method, and our own script averages over energy, so counts and shares are approximate.", "A shell's centre is the mean energy of the middle 80% of its filled states, over all its element's atoms, and its marks are the means around their 10% and 90% points. Its count includes its share of the bonds, so a formally empty shell has one too.", "Energies are from the Fermi level, and states are counted down to −12 eV, or −17 for Ac 6d, Ge 4s, Ge 4p and Se 4p. A shell may have gaps between its marks, so its centre is a mean and needn't be a level. Weight in a distant band can pull a mark far out, and the centre too.", "Densities of states are of both spins, and are converged to about 5%, except beside narrow peaks and in dips. Those at the Fermi level are averaged over about 0.1 eV, so beside a steep edge they take in its tail.", "The rest of the states lies in shells that aren't named, such as most elements' outer s, or in no orbital, as between the atoms. Most metals' empty p shells aren't projected on, so their neighbours' counts and shares take in part of that weight.", "The d shell of Ac is wide enough to take in part of the neighbours' states, so its weight in the filled states and at the Fermi level can be too high.", "The f shell of Ac is empty in the free atom, so its count is mixed in from other states, and its weight in the filled states and at the Fermi level depends much on the projection.", "These states are calculated without spin–orbit coupling, which would split Se 4p."], "values": {"filled_shells": {"Ac 6d": {"electrons_per_atom": 2.0, "centre_eV": null, "lower_mark_eV": null, "upper_mark_eV": -0.6}, "Ac 5f": {"electrons_per_atom": 0.3, "centre_eV": -3.07, "lower_mark_eV": -6.0, "upper_mark_eV": -0.7}, "Ge 4s": {"electrons_per_atom": 1.3, "centre_eV": -7.76, "lower_mark_eV": -9.2, "upper_mark_eV": -7.0}, "Ge 4p": {"electrons_per_atom": 3.1, "centre_eV": -1.55, "lower_mark_eV": -5.6, "upper_mark_eV": -1.0}, "Se 4p": {"electrons_per_atom": 4.5, "centre_eV": -4.22, "lower_mark_eV": -5.1, "upper_mark_eV": -3.6}}, "states_at_the_fermi_level_per_eV_per_atom": 0.31, "mean_states_per_eV_per_atom_in_ranges_from_the_fermi_level": {"−1.5 to 0 eV": 0.42, "−0.3 to 0 eV": 0.27, "0 to 0.3 eV": 0.36, "0 to 1.5 eV": 0.52}, "shares_at_the_fermi_level_percent": {"Ac 6d": 74, "Ac 5f": 11, "Ge 4p": 7, "Se 4p": 4, "the rest": 3}, "states_at_the_fermi_level_per_eV_per_atom_of_its_element": {"Ac 6d": 0.45, "Ac 5f": 0.067, "Ge 4s": 0.002, "Ge 4p": 0.13, "Se 4p": 0.04}}, "structure": {"cell": {"a": 4.541, "b": 6.365, "c": 13.533}, "sites": [["Ac", "2a", 0, 0, 0], ["Ac", "4i", 0, 0, 0.3396], ["Ge", "2d", 0.5, 0, 0.5], ["Se", "4j", 0.5, 0, 0.1675]], "relaxed_in": "r²SCAN+rVV10", "starting_structure": "a calculated one from the Alexandria database"}, "ground_state": {"method": "r²SCAN+rVV10", "program": "our DFT code", "energy_above_hull_meV_per_atom": 0, "magnetic_order": "none"}, "notes_on_the_results": {"notes": ["Part of Ac 6d lies far down, among the s bands, which pull its lower mark down to −10.9 eV, and can pull its centre too, which comes out at −3.22 eV, so neither is given as a value.", "Within 1.5 eV of the Fermi level the density of states, per eV and atom and averaged over about 0.1 eV, is highest (0.93) at the lower end of that range. Within 1.5 eV of the Fermi level it is lowest (0.13) at −0.70 eV."]}, "run_times": {"this_property": ["Our DFT code, r²SCAN+rVV10 single point with density of states (6 atoms, 8×8×8 k-mesh, 15×15×15 k-mesh for the density of states): 68 s on 16 vCPUs (Intel Xeon)."]}}